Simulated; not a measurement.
{"formula": "Cu2ZnSnS4", "space_group": "P-42m", "property": "Raman spectrum", "method": {"name": "harmonic modes at Γ, from force constants, Born charges and Raman tensors by perturbation theory in r²SCAN, with Placzek's formula for a powder's areas at 532 nm and 300 K, off resonance", "program": "The DFT code, with our own scripts for the modes, their symmetries and their areas", "known_error": "In our tests on 40 insulators, half of 110 measured Raman lines were met within 1.4%, and nine in ten within 7%."}, "notes": ["Strongest means of largest area. Widths aren't calculated, and a narrow line may stand taller.", "Only a few kinds of bond are examined in naming a mode's motion, so it may also stretch others.", "Copper's filled 3d levels lie too high in r²SCAN, which often makes the gap far too narrow, so the electrons' response may be several times too large.", "Stability away from Γ wasn't calculated.", "The values leave out spin–orbit coupling.", "The remaining notes are on the crystal's structure and ground state.", "r²SCAN puts Cu's and Ag's filled d levels too high, so such a compound's gap is typically 0.6 to 1.1 eV too narrow, and can close."], "caution": "Some of these results are doubtful; see the notes after them.", "values": {"lines_allowed_by_symmetry": 13, "strongest_line_cm-1": null, "strongest_line_percent_of_area": null, "strongest_line_efficiency_1e-9_per_cm_per_sr": null, "total_efficiency_1e-9_per_cm_per_sr": null, "lines": [{"frequency_cm-1": 75, "symmetry": "E", "area_percent_of_strongest": null, "kinetic_energy_and_motion": "Cu 49%, Zn 19%, Sn 18%"}, {"frequency_cm-1": 83, "symmetry": "B2", "area_percent_of_strongest": null, "kinetic_energy_and_motion": "Zn 41%, Sn 40%, S 17%"}, {"frequency_cm-1": 89, "symmetry": "E", "area_percent_of_strongest": null, "kinetic_energy_and_motion": "Cu 54%, Sn 17%, Zn 15%"}, {"frequency_cm-1": 152, "symmetry": "B2", "area_percent_of_strongest": null, "kinetic_energy_and_motion": "Cu 69%; stretches Cu–S"}, {"frequency_cm-1": 164, "symmetry": "E", "area_percent_of_strongest": null, "kinetic_energy_and_motion": "Cu 43%, Zn 34%, Sn 17%"}, {"frequency_cm-1": 233, "symmetry": "E", "area_percent_of_strongest": null, "kinetic_energy_and_motion": "S 72%, Cu 21%; stretches Cu–S"}, {"frequency_cm-1": 286, "symmetry": "B2", "area_percent_of_strongest": null, "kinetic_energy_and_motion": "S 65%, Zn 29%; stretches Zn–S"}, {"frequency_cm-1": 289, "symmetry": "E", "area_percent_of_strongest": null, "kinetic_energy_and_motion": "S 84%; stretches Zn–S"}, {"frequency_cm-1": 305, "symmetry": "B1", "area_percent_of_strongest": null, "kinetic_energy_and_motion": "S 100%; stretches Cu–S"}, {"frequency_cm-1": 309, "symmetry": "A1", "area_percent_of_strongest": null, "kinetic_energy_and_motion": "S 100%"}, {"frequency_cm-1": 324, "symmetry": "E", "area_percent_of_strongest": null, "kinetic_energy_and_motion": "S 80%, Sn 20%"}, {"frequency_cm-1": 327, "symmetry": "B2", "area_percent_of_strongest": null, "kinetic_energy_and_motion": "S 80%, Sn 20%"}, {"frequency_cm-1": 330, "symmetry": "A1", "area_percent_of_strongest": null, "kinetic_energy_and_motion": "S 100%"}], "optical_modes_by_where_symmetry_allows_them": {"Raman": "2A1 + B1", "Raman and infrared": "4B2 + 6E", "neither Raman nor infrared": "2A2"}, "mean_electronic_permittivity": null}, "structure": {"cell": {"a": 5.405, "c": 5.426}, "sites": [["Cu", "2e", 0.5, 0, 0], ["Zn", "1b", 0.5, 0.5, 0.5], ["Sn", "1c", 0, 0, 0.5], ["S", "4n", 0.2578, 0.2578, 0.2345]], "relaxed_in": "r²SCAN", "starting_structure": "a calculated one from the Open Quantum Materials Database"}, "ground_state": {"method": "r²SCAN", "program": "dft", "energy_above_hull_meV_per_atom": 6, "magnetic_order": "none"}, "notes_on_the_results": {"notes": ["In r²SCAN the crystal has almost no gap, so any laser would be in resonance.", "In r²SCAN the least direct gap is only 0.28 eV, under our limit of 0.3 eV, below which the response to a field may not be converged.", "In r²SCAN the least direct gap is only 0.28 eV, under our limit of 0.7 eV, below which a response of third order depends strongly on the gap, and may not be converged. So the lines' areas, the permittivity and any longitudinal frequency are unsettled, and nothing that rests on them counts as a value.", "By the unsettled areas, the line of largest area, at 330 cm⁻¹ and of symmetry A1, has an efficiency of 160059 × 10⁻⁹ per cm and steradian, and 66% of the area of all the transverse lines. Together, they have 244157 × 10⁻⁹ per cm and steradian.", "In the vibration at 330 cm⁻¹, with the largest move of an atom taken as 0.1 Å, the first-order changes of length include +0.02 Å for Cu–S (2.30 Å long), +0.05 Å for Zn–S (2.35 Å long) and −0.10 Å for Sn–S (2.44 Å long).", "With a least direct gap of only 0.28 eV in r²SCAN, the Raman strengths are rough, and in our test a gap of 1.2 eV gave ZnO the wrong strongest line. They grow fast as a gap narrows, so any error in the gap shows in them, and a laser of 2.33 eV that is near the real gap, or above it, gives other strengths, by resonance.", "Polar modes are given at their transverse frequencies, with only the Raman area that is scattered within about 15 cm⁻¹ of those. Their longitudinal and oblique waves scatter at other frequencies, up to 343 cm⁻¹, and are left out of the lines, the total and the shares."]}, "run_times": {"this_property": ["r²SCAN DFPT Γ-point phonons with their ground state (8 atoms, 250 k-points): 26 s on 16 vCPUs (AMD EPYC).", "r²SCAN DFPT Γ-point phonons, permittivity and Born charges with their ground state (8 atoms, 250 k-points, further k-points of its own for the field's response): 58 s on 16 vCPUs (AMD EPYC).", "r²SCAN DFPT Raman tensors and χ⁽²⁾ with their ground state (8 atoms, 5×5×5 k-mesh, 10×10×10 k-mesh for the density and further k-points of its own for the field's response): 7.0 min on 16 vCPUs (AMD EPYC).", "Together these used 2.2 vCPU-hours."]}}